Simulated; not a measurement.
{"formula": "Na6SnCl8", "space_group": "Fm-3m", "property": "refractive index and optical absorption", "method": {"name": "r²SCAN+rVV10 by independent particles, moved to HSE06's gap, without excitons, local fields, phonons or spin–orbit coupling", "program": "dft", "known_error": "In our tests on 54 crystals with direct gaps over 1.2 eV, it missed the refractive index measured below the gap by 3% on average, while Abbe numbers were about a quarter too high, and absorption near the edge was often only half the measured."}, "notes": ["The onsets rest on HSE06's gap, which is too narrow in such halides, and leave out excitons, which lower a real edge and so take back part of that error. In our tests on five, that gap lay from 1.5 eV under the measured edge of absorption to 0.3 above it.", "The remaining notes are on the crystal's structure and ground state.", "The gap of a halide in r²SCAN+rVV10 is typically 25 to 35% too narrow, by our tests."], "caution": "Some of these results are doubtful; see the notes after them.", "structure": {"cell": {"a": 11.228}, "sites": [["Na", "24d", 0, 0.25, 0.25], ["Sn", "4a", 0, 0, 0], ["Cl", "8c", 0.25, 0.25, 0.25], ["Cl", "24e", 0.2509, 0, 0]], "relaxed_in": "r²SCAN+rVV10", "starting_structure": "a calculated one from the Alexandria database"}, "values": {"refractive_index_at_long_wavelengths": 1.74, "electronic_permittivity": 3.03, "refractive_index_at_589_nm": 1.78, "abbe_number": 24, "onset_of_direct_absorption_at_1_per_μm_eV": 4.49, "onset_above_band_gap_eV": 0.16, "onset_of_direct_absorption_at_10_per_μm_eV": 4.55, "direct_absorption_at_589_nm_per_μm": 0, "efficiency_of_an_ideal_solar_cell_0.5_μm_thick_by_direct_absorption_percent": 0.0}, "ground_state": {"method": "r²SCAN+rVV10", "program": "dft", "energy_above_hull_meV_per_atom": 28, "magnetic_order": "none"}, "notes_on_the_results": {"notes": ["Every transition is moved up by 0.58 eV, which makes the least direct gap 4.49 eV, as in HSE06. The band gap in HSE06 is 4.33 eV, and without phonons nothing is absorbed between the two.", "The transition across r²SCAN+rVV10's least direct gap, at L, is allowed: its Kane energy 2|p|²/m is 1.60 eV, as a mean over polarisations.", "Up to 11 eV, the mean ε₂, smoothed by 0.1 eV, has 5 peaks, of which the lowest in energy and the most prominent are 4.4 at 5.1 eV, 4.2 at 7.1 eV, 2.5 at 9.2 eV and 5.2 at 10.0 eV.", "Spin–orbit coupling, which is left out, narrows the least direct gap by 0.06 eV, and may move the onsets by as much."]}, "run_times": {"this_property": ["HSE06 single point with band energies (15 atoms, 16 k-points, bands at 2 k-points): 10 s on 16 vCPUs (Intel Xeon).", "r²SCAN+rVV10 single point with independent-particle optics (15 atoms, 4×4×4 k-mesh, 128 bands, k·p interpolation between the k-points): 21 s on 4 vCPUs (AMD EPYC).", "r²SCAN+rVV10 single point with independent-particle optics (15 atoms, 4×4×4 k-mesh, 1 k-point for the optics, 34 empty bands): 29 s on 4 vCPUs (Intel Xeon).", "Together these used 6.0 vCPU-minutes."]}}